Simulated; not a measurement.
{"formula": "Cd4Be3Si3O12Se", "space_group": "P-43n", "property": "band gap under pressure", "method": {"name": "r²SCAN, from cells of slightly less and more volume with the shape and atoms relaxed, at 0 K", "program": "dft", "known_error": "In our tests of r²SCAN on nine mostly stiff crystals without moments, the gap's dE/d ln V was on average 1.0 eV from the measured one and its dE/dP 7 meV per GPa, though a soft crystal's error per GPa can be many times that."}, "notes": ["The remaining notes are on the crystal's structure and ground state.", "The gap in r²SCAN is typically 20 to 30% too narrow, by our tests."], "structure": {"cell": {"a": 8.516}, "sites": [["Cd", "8e", 0.1767, 0.1767, 0.1767], ["Be", "6c", 0.25, 0.5, 0], ["Si", "6d", 0.25, 0, 0.5], ["O", "24i", 0.0679, 0.3552, 0.645], ["Se", "2a", 0, 0, 0]], "relaxed_in": "r²SCAN", "starting_structure": "a calculated one from the Materials Project"}, "values": {"gap_slope_with_pressure_meV_per_GPa": 38.5, "gap_slope_with_log_volume_eV": -4.71, "least_direct_gap_slope_with_log_volume_eV": -5.18, "hydrostatic_bulk_modulus_GPa": 123}, "ground_state": {"method": "r²SCAN", "program": "dft", "energy_above_hull_meV_per_atom": 0, "band_gap_eV": 3.49, "magnetic_order": "none"}, "notes_on_the_results": {"notes": ["With 2% less and more volume (steps of 0.02 in ln V), and the shape and atoms relaxed, the pressure changes by +2.55 and −2.35 GPa, which is a bulk modulus of 123 GPa.", "The r²SCAN gap changes by +91 meV when squeezed and by −97 meV when stretched, so dE/d ln V is −4.71 eV and dE/dP is 38.5 meV per GPa.", "The least direct gap changes by +103 meV when squeezed and by −104 meV when stretched, so its dE/d ln V is −5.18 eV and its dE/dP is 42.2 meV per GPa."]}, "run_times": {"this_property": ["r²SCAN relaxation in a fixed cell, 3 runs (46 atoms, 54 k-points): from 17 s (1 step) to 40 s (4 steps) on 16 vCPUs (AMD EPYC), summing to 94 s.", "r²SCAN single point with band energies, 6 runs (46 atoms, 3×3×3 k-mesh): from 10 s to 15 s (both of those: bands at 7 k-points) on 16 vCPUs (AMD EPYC), summing to 77 s.", "Together these used 46 vCPU-minutes."]}}